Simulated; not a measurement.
{"formula": "CsTlRuF6", "space_group": "Imm2", "property": "altermagnetism and spin splitting", "method": {"name": "r²SCAN", "program": "dft", "known_error": "Its classing of a given order agreed with a second analysis for all 137 antiferromagnets in our tests, so it is as sure as the calculated order and structure."}, "notes": ["These values belong to the calculated collinear order, which may well not be the real one, and another order would have others.", "In the calculated order, spins are opposed in all of the Ru–Ru pairs at 5.37 Å and in none at 5.89 Å. The real crystal's pattern can be another.", "The values leave out spin–orbit coupling.", "The remaining notes are on the crystal's structure and ground state.", "The magnetic orders were compared without spin–orbit coupling, which is strong on Ru, and can change which is lowest.", "r²SCAN can choose the wrong magnetic order, or give one to a crystal that really has none."], "caution": "The crystal's structure or ground state is in some doubt; see the notes after the results.", "values": {"is_altermagnet": false, "largest_spin_moment_within_a_sphere_μB": 1.15}, "structure": {"cell": {"a": 6.078, "b": 11.261, "c": 11.142}, "sites": [["Cs", "2a", 0, 0, 0], ["Cs", "2b", 0, 0.5, 0.1197], ["Tl", "4d", 0, 0.1712, 0.3501], ["Ru", "4d", 0, 0.2386, 0.7274], ["F", "4d", 0, 0.128, 0.6006], ["F", "4d", 0, 0.3451, 0.8589], ["F", "8e", 0.2335, 0.3283, 0.651], ["F", "8e", 0.236, 0.1486, 0.8062]], "relaxed_in": "r²SCAN", "starting_structure": "a calculated one from the Alexandria database"}, "ground_state": {"method": "r²SCAN", "program": "dft", "energy_above_hull_meV_per_atom": 36, "magnetic_order": "antiferromagnetic", "kind_of_order_is_decided_in_this_method": false}, "notes_on_the_results": {"notes": ["It isn't an altermagnet, since a translation takes one spin's atoms to the other's, which makes the two spins' bands the same at every k-point. None of the orders that were searched is one.", "The remaining notes are on the crystal's structure and ground state.", "The crystal's relaxation began in space group P312 with 9 atoms in the primitive cell, and didn't keep that symmetry.", "The magnetic order is undecided, since the lowest states are too close to rank with confidence.", "The pattern of the opposed spins is in doubt, since the order that was lowest in rougher runs seems to lack a change of structure by which the ground state gained.", "Without a U, the gap in r²SCAN of a compound with moments on an open d shell can be several times too narrow."]}}